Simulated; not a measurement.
{"formula": "CaTi5O11", "space_group": "Pnma", "property": "surface energy and band edges", "of": {"face": "(1 1 0)", "termination": "O, with half a plane of Ti at 0.52 Å, 3 O at 1.72 Å, Ti at 2.15 Å, O at 3.20 Å, CaO2 at 3.34 Å, Ti at 3.49 Å, half a plane of Ti at 3.61 Å, O at 3.78 Å, 2 O at 3.89 Å, Ti at 4.01 Å and O at 4.28 Å beneath it as cut"}, "method": {"name": "r²SCAN on a slab, with HSE06 for the band edges that are marked so", "program": "dft", "known_error": "In our tests on ten faces, ionisation energies were on average 0.4 eV off in HSE06 and 0.8 in r²SCAN, and up to 1.1 and 1.7 too low (MgO), and seven faces' affinities 0.3 and 0.4 eV off on average, and up to 0.9 and 1.2; the surface energy is untested."}, "notes": ["The band edges are the crystal's own, and leave out the face's states in the gap.", "The cut isn't flat, but goes round some atoms.", "The cut breaks 19.8 Ti–O (1.99 to 2.31 Å) and 4.9 Ca–O (2.46 Å) bonds per nm², for the two new faces together.", "The slab is bare and stoichiometric. A learned potential (PET-OMat) chose its cut and starting positions, from which r²SCAN relaxed it, with its middle held. A reconstruction may have been missed.", "The remaining notes are on the crystal's structure and ground state.", "In a wide-gap oxide of Ti, V, Nb, Ta, Mo or W, the gap in r²SCAN is typically 0 to 15% below the measured edge of absorption, by our tests."], "structure": {"cell": {"a": 12.047, "b": 17.791, "c": 3.767}, "sites": [["Ca", "4c", 0.1191, 0.25, 0.0066], ["Ti", "4c", 0.4067, 0.25, 0.9729], ["Ti", "8d", 0.0668, 0.0775, 0.5004], ["Ti", "8d", 0.2283, 0.5752, 0.5007], ["O", "4c", 0.4235, 0.25, 0.5015], ["O", "8d", 0.0456, 0.1779, 0.5013], ["O", "8d", 0.0793, 0.5452, 0.5003], ["O", "8d", 0.1063, 0.0765, 0.0007], ["O", "8d", 0.2097, 0.675, 0.4993], ["O", "8d", 0.2403, 0.0544, 0.5006]], "relaxed_in": "r²SCAN", "starting_structure": "a calculated one from the Materials Cloud three-dimensional crystals database, as copied in the data set Massive Atomic Diversity", "slab": {"atoms": 204, "thickness_A": 29.9, "surface_cell": {"a": 3.77, "b": 21.49, "gamma": 90.0}}}, "values": {"surface_energy_J_per_m2": 1.26, "ionisation_energy_eV": 7.13, "electron_affinity_eV": 4.11, "ionisation_energy_hse06_eV": 7.87, "electron_affinity_hse06_eV": 3.7, "gap_at_face_eV": 2.28, "filled_surface_states_above_valence_top_eV": 0.74, "tensile_surface_stress_averaged_over_directions_N_per_m": 3.9, "outer_atoms_move_out_from_slab_middle_A": {"O": -0.1}}, "ground_state": {"method": "r²SCAN", "program": "dft", "energy_above_hull_meV_per_atom": 1, "magnetic_order": "none"}, "run_times": {"this_property": ["The learned potential PET-OMat, first guess at the structure, which DFT may not use (68 atoms): 14 s on 4 vCPUs (AMD EPYC).", "The learned potential PET-OMat, screening and relaxations of candidate slabs, 5 runs: from 11 s (at most 128 atoms) to 7.0 min (at most 200 atoms, 4 faces) on 16 vCPUs, summing to 15 min.", "r²SCAN relaxation in a fixed cell, 6 runs (cell with vacuum): from 32 s (68 atoms, 5 k-points, 8 steps) to 4.3 min (204 atoms, 5 k-points, 9 steps) on 16 vCPUs (AMD EPYC), summing to 9.8 min.", "r²SCAN single point, 11 runs: from 17 s (68 atoms, 4 k-points, cell with vacuum) to 1.9 min (204 atoms, 6 k-points, cell with vacuum) on 16 vCPUs (AMD EPYC), summing to 9.8 min.", "r²SCAN single point (68 atoms, 4 k-points, cell with vacuum): 39 s on 4 vCPUs (AMD EPYC).", "r²SCAN single point with band energies, 5 runs: from 14 s (68 atoms, 10 k-points, bands at 1 k-point) to 4.1 min (204 atoms, 6 k-points, bands at 16 k-points, cell with vacuum) on 16 vCPUs (AMD EPYC), summing to 10 min.", "HSE06 single point with band energies (68 atoms, 10 k-points, bands at 5 k-points): 69 s on 32 vCPUs (AMD EPYC).", "HSE06 single point, 2 runs (68 atoms, 4 k-points, cell with vacuum): 10 to 18 min each on 16 vCPUs (AMD EPYC).", "HSE06 single point (136 atoms, 4 k-points, cell with vacuum): 2.5 h on 32 vCPUs (Intel Xeon).", "Together these used 99 vCPU-hours.", "These runs were for 3 cuts of its faces together."]}}